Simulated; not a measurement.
{"formula": "Ti4Ga2CO", "space_group": "P-3m1", "property": "Bader charges", "method": {"name": "r²SCAN, with Bader's analysis of the density", "program": "our DFT code", "known_error": "In our tests on over 100 crystals, our DFT code's and VASP's mean charges of an element differed by 0.01 e in the median, and by about 0.3 e at most, in perchlorates, where our DFT code's match a calculation with all the electrons."}, "notes": ["Sites are numbered by element in the order of the structure's list, and are given only where an element's atoms differ by 0.05 e or more.", "A Bader charge is not an oxidation state: in a salt it's usually smaller, and in an alloy it also counts how the atoms share the space.", "Our own script averages the atoms' charges, and gives any maximum of the density on a bond between two like atoms of a non-metal or metalloid to those atoms.", "Electrons between the atoms, as in an electride, count as an atom's unless the density has a maximum there."], "values": {"mean_charges_e": {"Ti": 1.39, "Ga": -1.0, "C": -2.06, "O": -1.52}, "charges_of_unlike_sites_e": {"Ti1": 1.5, "Ti2": 1.29}, "mean_basin_volumes_Å3": {"Ti": 10.1, "Ga": 21.0, "C": 12.6, "O": 10.4}}, "structure": {"cell": {"a": 3.023, "c": 13.34}, "sites": [["Ti", "2d", "1/3", "2/3", 0.0866], ["Ti", "2d", "1/3", "2/3", 0.4095], ["Ga", "2d", "1/3", "2/3", 0.7493], ["C", "1a", 0, 0, 0], ["O", "1b", 0, 0, 0.5]], "relaxed_in": "r²SCAN", "starting_structure": "a calculated one, made by putting other elements into a structure from the Materials Project or the Crystallography Open Database and relaxing it with the learned potential PET-OMat"}, "ground_state": {"method": "r²SCAN", "program": "our DFT code", "energy_above_hull_meV_per_atom": 62, "magnetic_order": "none"}, "run_times": {"this_property": ["Our DFT code, r²SCAN single point with Bader charges (8 atoms, 972 k-points): 18 s on 4 vCPUs (AMD EPYC)."]}}